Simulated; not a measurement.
{"material": "amorphous SiO₂/largely crystalline HfO₂ with an oxide layer of 50% Rb and 50% Ta", "family": "dipole layers between amorphous silica and largely crystalline hafnia", "design": {"dopant": "Rb", "codopant": "Ta", "share": 50}, "added_cations_1e14_per_cm2": {"Rb": 3.63, "Ta": 3.63}, "method": "Learned potentials made this structure. NEP89 quenched the two films, and PET-MAD relaxed them, and then, with every mass set to 25 u, melted the middle of the stack at 5000 K, held it at 3200 K for 4.5 ps, cooled it to 1400 K in 9 ps and then to 100 K, and relaxed it. r²SCAN at 500 eV (PAW, Γ point, dipole correction) then relaxed it for up to 12 steps, towards 0.12 eV/Å. Atoms tagged 0 stayed where the potentials put them, and those tagged 2 moved as one body. The undoped stacks' and crystalline oxides' values were calculated beforehand in the DFT code, with the same PAW files. A threshold shift is the vacuum step of a blank, which is the same stack with a layer of HfO₂, less this stack's.", "check_against_measurements": "This method missed its check: for six elements, differences between mean shifts were 0.32 V off, where 0.25 was allowed and predicting no change gives 0.44. That supports a large change's direction, and not its size. The other quantities are unchecked. No measured shift was compared for Rb.", "limits": "There is no silicon channel, gate metal or fixed charge, and the layer was put at the interface by hand. The potentials have no explicit long-range electrostatics. PET-MAD's energies favour large dipoles more than r²SCAN's do, so it probably exaggerates differences between layers. The slab's free faces can set its gap. The melt's height is fixed by an assumed volume for each oxide, which the added thickness mostly repeats.", "note": "This is one small glass. Its step scatters from glass to glass by 0.6 to 1.2 V, depending on the layer, so only the mean of many is a prediction. A state's shares are as the DFT code divides it among the atoms, and another division would give other shares.", "zero_of_the_shifts": "The blank only adds HfO₂ to HfO₂, which should shift nothing, yet its vacuum step lies 0.26 ± 0.05 V from that of the stack with no layer, for an unknown cause. So the zero of these shifts is unsure by about that much, and those from the blank were mostly more negative than the measured ones.", "threshold_shift_of_all_cells_V": {"mean": -1.18, "standard_error": 0.084, "cells": 128, "mean_from_the_stack_with_no_layer": -0.916}, "r2SCAN": {"vacuum_step_hafnia_less_silica_eV": 0.156, "slab_gap_eV": 3.604, "highest_filled_state_shares": {"O": 0.94, "Si": 0.0, "Hf": 0.05, "Rb": 0.0, "Ta": 0.0}, "lowest_empty_state_shares": {"O": 0.65, "Si": 0.33, "Hf": 0.0, "Rb": 0.01, "Ta": 0.0}, "threshold_shift_V": -1.574, "largest_force_left_eV_per_angstrom": 0.085, "dopants": {"Rb": {"effective_coordination_number": 7.37, "oxygen_bond_angstrom": 2.96, "share_of_its_oxygens_on_Si": 0.71, "share_of_its_oxygens_on_Hf": 0.32}, "Ta": {"effective_coordination_number": 5.05, "oxygen_bond_angstrom": 1.946, "share_of_its_oxygens_on_Si": 0.36, "share_of_its_oxygens_on_Hf": 0.59}}, "Si_O_Si_bridges": 42, "oxygens_on_one_Si": 12, "O_O_bonds": 0}, "structure_from_the_learned_potentials": {"cell_angstrom": [10.5, 10.5, 30.0], "elements": "O O O O O O Si O O O O O Si Si O O Si O O Si O O Si Si O O O Si O Si Si O O O O O Si O O O Si O O Si Si Si O Si Si Si Si Si O O Si Si O O O O O Si O O Si O O O O O O O Hf O Hf Hf O Hf Hf Hf O Hf O O O O O O O Hf Hf O Hf Hf O O O O Hf O O O Hf O O O O Hf O O O O O Hf O O O Hf Hf Hf O Hf O O O Hf Hf O O O O O O O O O O Hf Hf O O O Hf O Rb O Ta O O O Rb Ta O Ta Rb O O O O O O O Rb Ta", "tags": "11011101000011110100001111110101011001101010001011111001111110011000000121112121222212212121211121221121211211122111211112222122112212222121112211111111111111111111", "positions_angstrom": [[8.464, 9.65, 14.982], [5.89, 10.007, 12.893], [5.738, 10.232, 6.533], [5.768, 7.378, 13.556], [3.963, 5.666, 14.422], [4.879, 2.526, 9.587], [6.43, 6.566, 7.762], [1.91, 6.732, 12.365], [1.25, 0.537, 7.646], [0.655, 1.933, 5.526], [3.642, 8.702, 6.972], [6.142, 5.999, 9.283], [7.236, 4.316, 12.386], [5.132, 6.818, 10.31], [10.042, 1.362, 9.368], [6.494, 1.364, 11.331], [0.728, 7.141, 8.162], [2.266, 1.89, 9.682], [9.621, 7.134, 5.616], [8.644, 1.46, 8.501], [10.139, 5.967, 7.92], [3.02, 0.403, 5.853], [5.116, 5.905, 13.292], [8.848, 8.16, 15.51], [8.464, 7.235, 14.228], [6.747, 0.929, 15.87], [9.821, 7.292, 11.9], [3.999, 5.165, 16.016], [0.461, 9.756, 5.421], [5.324, 8.559, 12.521], [0.999, 1.764, 8.683], [4.651, 5.956, 11.658], [2.16, 6.698, 7.51], [0.94, 7.412, 9.802], [6.479, 3.954, 11.016], [4.944, 6.432, 7.047], [1.363, 0.512, 6.03], [7.621, 2.463, 9.239], [10.002, 5.162, 13.601], [7.773, 0.113, 8.275], [3.813, 1.291, 9.699], [8.379, 9.39, 6.104], [8.296, 3.22, 12.832], [7.14, 9.61, 7.161], [4.124, 10.233, 6.911], [3.674, 7.267, 7.682], [4.571, 1.866, 13.295], [10.28, 2.947, 6.511], [0.827, 7.58, 11.428], [9.097, 6.36, 13.03], [2.319, 8.123, 13.248], [6.378, 2.563, 10.253], [0.743, 2.538, 13.21], [0.056, 8.493, 7.567], [9.87, 8.713, 6.114], [5.204, 0.892, 12.271], [2.357, 8.151, 14.855], [1.219, 8.978, 12.272], [6.086, 4.642, 13.497], [3.73, 8.649, 12.685], [9.068, 1.56, 14.665], [9.252, 5.818, 6.564], [8.962, 2.128, 7.049], [5.775, 8.142, 11.007], [8.338, 0.601, 15.716], [9.746, 4.379, 5.92], [3.961, 7.389, 9.277], [6.796, 8.162, 7.825], [7.65, 5.815, 6.969], [4.055, 0.388, 8.404], [0.745, 3.134, 7.826], [4.087, 0.499, 11.067], [5.198, 6.76, 23.049], [8.63, 7.179, 20.581], [5.061, 0.643, 19.354], [8.963, 3.929, 17.216], [5.197, 2.876, 24.522], [7.043, 8.844, 20.513], [3.447, 4.172, 24.152], [1.946, 0.525, 18.733], [1.698, 2.876, 24.525], [6.949, 9.423, 24.15], [10.448, 0.393, 22.764], [6.947, 2.922, 22.568], [2.709, 7.446, 18.432], [5.2, 8.128, 24.52], [5.197, 0.068, 24.574], [0.308, 1.41, 19.618], [3.446, 2.921, 22.568], [1.551, 8.034, 16.82], [3.448, 9.422, 24.15], [10.388, 7.94, 15.801], [6.945, 4.172, 24.152], [10.232, 3.311, 20.408], [4.802, 6.951, 20.658], [8.67, 2.82, 18.903], [3.448, 0.394, 22.76], [8.57, 1.776, 20.999], [8.696, 6.758, 23.05], [10.451, 8.173, 22.564], [5.173, 9.56, 20.758], [1.514, 9.932, 17.116], [10.448, 9.42, 24.151], [0.084, 4.509, 18.634], [3.449, 5.645, 22.763], [1.48, 9.588, 20.182], [5.396, 1.932, 20.985], [1.697, 6.758, 23.048], [4.436, 3.584, 16.04], [8.993, 5.842, 16.935], [4.963, 6.03, 16.978], [8.698, 8.127, 24.521], [8.697, 0.069, 24.579], [7.179, 3.363, 20.409], [7.308, 3.463, 16.297], [10.352, 3.528, 15.888], [10.449, 2.92, 22.57], [8.893, 0.742, 19.166], [0.042, 8.185, 20.447], [3.803, 3.394, 20.583], [7.969, 8.076, 16.894], [5.199, 1.509, 23.05], [3.449, 8.171, 22.566], [1.697, 5.318, 24.575], [5.197, 5.318, 24.577], [5.399, 5.892, 19.029], [1.698, 1.508, 23.052], [8.699, 2.877, 24.525], [6.985, 10.47, 19.168], [5.514, 4.508, 20.608], [8.694, 5.318, 24.578], [6.946, 5.644, 22.762], [1.673, 7.064, 20.972], [6.951, 8.173, 22.565], [1.697, 8.126, 24.519], [6.95, 0.396, 22.762], [1.699, 0.068, 24.578], [3.288, 8.3, 20.229], [10.447, 4.172, 24.154], [3.698, 4.578, 18.876], [8.746, 4.42, 21.012], [9.019, 9.639, 20.403], [8.7, 1.51, 23.053], [10.445, 5.644, 22.764], [5.315, 8.885, 16.294], [6.636, 7.658, 18.926], [1.911, 4.215, 18.176], [6.046, 2.591, 18.606], [2.428, 5.239, 16.583], [9.04, 0.647, 17.175], [2.493, 1.278, 15.043], [5.762, 2.378, 16.731], [3.625, 9.793, 18.865], [8.436, 6.878, 18.376], [2.754, 3.803, 12.028], [4.57, 1.006, 17.306], [7.901, 5.761, 12.12], [3.262, 1.661, 19.812], [1.94, 2.493, 17.677], [1.771, 3.818, 20.325], [10.262, 7.615, 18.519], [7.339, 5.203, 18.809], [9.059, 0.08, 12.231], [9.856, 3.24, 14.061]]}, "structure_after_r2SCAN": {"cell_angstrom": [10.5, 10.5, 30.0], "elements": "O O O O O O Si O O O O O Si Si O O Si O O Si O O Si Si O O O Si O Si Si O O O O O Si O O O Si O O Si Si Si O Si Si Si Si Si O O Si Si O O O O O Si O O Si O O O O O O O Hf O Hf Hf O Hf Hf Hf O Hf O O O O O O O Hf Hf O Hf Hf O O O O Hf O O O Hf O O O O Hf O O O O O Hf O O O Hf Hf Hf O Hf O O O Hf Hf O O O O O O O O O O Hf Hf O O O Hf O Rb O Ta O O O Rb Ta O Ta Rb O O O O O O O Rb Ta", "tags": "11011101000011110100001111110101011001101010001011111001111110011000000121112121222212212121211121221121211211122111211112222122112212222121112211111111111111111111", "positions_angstrom": [[8.671, 9.557, 14.423], [5.876, 10.032, 12.797], [5.738, 10.232, 6.533], [5.662, 7.458, 13.438], [3.763, 5.665, 13.995], [4.908, 2.495, 9.39], [6.43, 6.566, 7.762], [1.861, 6.77, 12.224], [1.25, 0.537, 7.646], [0.655, 1.933, 5.526], [3.642, 8.702, 6.972], [6.142, 5.999, 9.283], [7.138, 4.415, 12.123], [5.166, 6.874, 10.25], [10.042, 1.346, 9.353], [6.48, 1.41, 11.256], [0.728, 7.141, 8.162], [2.271, 1.908, 9.652], [9.621, 7.134, 5.616], [8.644, 1.46, 8.501], [10.139, 5.967, 7.92], [3.02, 0.403, 5.853], [5.072, 5.978, 13.128], [8.941, 8.074, 15.042], [8.307, 7.12, 13.879], [6.791, 0.739, 15.312], [9.742, 7.401, 11.646], [3.761, 5.142, 15.572], [0.461, 9.756, 5.421], [5.301, 8.616, 12.364], [0.999, 1.764, 8.683], [4.624, 6.03, 11.526], [2.16, 6.698, 7.51], [0.986, 7.462, 9.733], [6.207, 3.979, 10.889], [4.944, 6.432, 7.047], [1.363, 0.512, 6.03], [7.649, 2.501, 9.222], [9.962, 5.14, 13.079], [7.773, 0.113, 8.275], [3.815, 1.336, 9.685], [8.379, 9.39, 6.104], [8.192, 3.272, 12.396], [7.14, 9.61, 7.161], [4.124, 10.233, 6.911], [3.674, 7.267, 7.682], [4.905, 1.886, 13.552], [10.28, 2.947, 6.511], [0.789, 7.637, 11.331], [9.011, 6.353, 12.662], [2.353, 8.162, 13.033], [6.344, 2.585, 10.153], [0.73, 2.536, 12.695], [0.056, 8.493, 7.567], [9.87, 8.713, 6.114], [5.3, 0.988, 12.322], [2.509, 8.22, 14.609], [1.199, 9.034, 12.134], [6.122, 4.79, 13.333], [3.701, 8.711, 12.32], [9.049, 1.468, 14.019], [9.252, 5.818, 6.564], [8.962, 2.128, 7.049], [5.865, 8.199, 10.889], [8.378, 0.507, 15.126], [9.746, 4.379, 5.92], [3.961, 7.389, 9.277], [6.796, 8.162, 7.825], [7.65, 5.815, 6.969], [4.055, 0.388, 8.404], [0.745, 3.134, 7.826], [4.041, 0.812, 11.201], [5.047, 6.752, 22.36], [8.542, 7.093, 19.884], [4.915, 0.695, 18.565], [8.612, 3.908, 16.585], [5.046, 2.868, 23.833], [6.815, 8.811, 19.824], [3.296, 4.164, 23.463], [1.743, 0.503, 18.109], [1.547, 2.869, 23.836], [6.798, 9.415, 23.461], [10.297, 0.386, 22.075], [6.797, 2.915, 21.879], [2.909, 7.369, 17.913], [5.049, 8.12, 23.831], [5.046, 0.061, 23.885], [0.116, 1.365, 19.01], [3.295, 2.914, 21.878], [1.485, 7.847, 16.443], [3.297, 9.415, 23.461], [10.479, 7.686, 15.141], [6.794, 4.164, 23.463], [10.008, 3.257, 19.756], [4.822, 7.039, 20.098], [8.424, 2.742, 18.227], [3.297, 0.387, 22.071], [8.39, 1.733, 20.318], [8.545, 6.751, 22.361], [10.3, 8.165, 21.875], [5.017, 9.638, 20.081], [1.259, 9.752, 16.652], [10.297, 9.412, 23.462], [-0.169, 4.435, 17.994], [3.298, 5.637, 22.074], [1.372, 9.58, 19.598], [5.254, 1.949, 20.25], [1.546, 6.751, 22.359], [4.117, 3.571, 15.527], [8.793, 5.821, 16.302], [4.842, 6.002, 16.382], [8.547, 8.12, 23.832], [8.546, 0.061, 23.89], [6.964, 3.32, 19.697], [7.113, 3.355, 15.492], [10.138, 3.513, 15.362], [10.298, 2.912, 21.881], [8.714, 0.676, 18.503], [-0.052, 8.163, 19.793], [3.627, 3.377, 19.897], [8.13, 8.186, 16.46], [5.048, 1.501, 22.36], [3.298, 8.164, 21.876], [1.546, 5.31, 23.886], [5.046, 5.311, 23.888], [5.181, 5.906, 18.414], [1.547, 1.501, 22.363], [8.548, 2.87, 23.836], [6.816, 10.414, 18.45], [5.322, 4.507, 19.923], [8.543, 5.31, 23.889], [6.795, 5.637, 22.073], [1.569, 7.058, 20.304], [6.8, 8.165, 21.875], [1.546, 8.119, 23.83], [6.799, 0.389, 22.073], [1.548, 0.06, 23.888], [3.224, 8.379, 19.643], [10.296, 4.165, 23.465], [3.47, 4.56, 18.225], [8.522, 4.37, 20.335], [8.843, 9.546, 19.69], [8.549, 1.502, 22.364], [10.294, 5.637, 22.075], [5.334, 8.817, 15.911], [6.518, 7.593, 18.242], [1.656, 4.12, 17.567], [5.804, 2.516, 17.733], [2.181, 5.346, 16.078], [9.114, 0.637, 16.554], [2.152, 0.921, 14.501], [5.535, 2.229, 15.783], [3.46, 9.834, 18.203], [8.335, 6.802, 17.822], [2.776, 3.92, 11.92], [4.408, 0.877, 16.469], [7.816, 5.813, 11.699], [3.114, 1.673, 19.079], [1.713, 2.415, 16.987], [1.569, 3.76, 19.635], [10.308, 7.416, 17.905], [7.146, 5.137, 18.122], [8.987, -0.145, 11.779], [9.805, 3.196, 13.534]]}, "run_times": ["melt and quench of 2 cells with the learned potential PET-MAD, 64 runs (164 atoms): 2,657 to 6,683 s each on 4 vCPUs (AMD EPYC, Intel Xeon).", "r²SCAN relaxation, 128 runs (164 atoms): 102 to 1,099 s each on 16 vCPUs (AMD EPYC, Intel Xeon).", "HSE06 single point, 4 runs (164 atoms): 450 to 1,037 s each on 16 vCPUs (AMD EPYC, Intel Xeon)."]}